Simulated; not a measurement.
{"formula": "LaY3(BO3)4", "space_group": "R32", "property": "band gap under pressure", "method": {"name": "r²SCAN, from cells of slightly less and more volume with the shape and atoms relaxed, at 0 K", "program": "dft", "known_error": "In our tests of r²SCAN on nine mostly stiff crystals without moments, the gap's dE/d ln V was on average 1.0 eV from the measured one and its dE/dP 7 meV per GPa, though a soft crystal's error per GPa can be many times that."}, "notes": ["The remaining notes are on the crystal's structure and ground state.", "The gap in r²SCAN is typically 20 to 30% too narrow, by our tests."], "caution": "Some of these results are doubtful; see the notes after them.", "structure": {"cell": {"a": 10.147, "c": 8.536}, "sites": [["La", "3a", 0, 0, 0], ["Y", "9d", 0.5375, 0, 0], ["B", "3b", 0, 0, 0.5], ["B", "9e", 0.4609, 0, 0.5], ["O", "9e", 0.5962, 0, 0.5], ["O", "9e", 0.8646, 0, 0.5], ["O", "18f", 0.0061, 0.2018, 0.1731]], "relaxed_in": "r²SCAN", "starting_structure": "a calculated one from the Alexandria database"}, "values": {"gap_slope_with_pressure_meV_per_GPa": 55.6, "gap_slope_with_log_volume_eV": -7.37, "least_direct_gap_slope_with_log_volume_eV": -7.37, "hydrostatic_bulk_modulus_GPa": 133}, "ground_state": {"method": "r²SCAN", "program": "dft", "energy_above_hull_meV_per_atom": 45, "band_gap_eV": 4.78, "magnetic_order": "none"}, "notes_on_the_results": {"notes": ["With 2% less and more volume (steps of 0.02 in ln V), and the shape and atoms relaxed, the pressure changes by +2.76 and −2.55 GPa, which is a bulk modulus of 133 GPa. Each 1% of volume changes a by 0.20% and c by 0.60%.", "The r²SCAN gap changes by +145 meV when squeezed and by −149 meV when stretched, so dE/d ln V is −7.37 eV and dE/dP is 55.6 meV per GPa.", "The gap stays direct, so the least direct gap has nearly the same slope.", "Its elastic constants didn't settle whether the structure is mechanically stable, and these results are for it with its symmetry kept."]}, "run_times": {"this_property": ["r²SCAN relaxation in a fixed cell, 5 runs (20 atoms, 160 k-points): from 9 s (2 steps) to 21 s (5 steps) on 16 vCPUs (AMD EPYC), summing to 69 s.", "r²SCAN single point with band energies, 3 runs (20 atoms, 54 k-points, bands at 31 k-points): 18 to 21 s each on 4 vCPUs (AMD EPYC), summing to 60 s.", "Together these used 22 vCPU-minutes."]}}